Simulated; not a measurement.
{"formula": "Y2CoPd", "space_group": "P4/mmm", "property": "optical response and colour of a metal", "method": {"name": "r²SCAN", "program": "dft", "known_error": "In our tests on 21 metals, its reflectance near 633 nm missed the measured one by 4 percentage points in the median, but by 19 to 28 in copper, TiN and AuAl₂, and in an earlier test by 38 in VN."}, "notes": ["The spectrum is that of independent particles, without local fields or spin–orbit coupling. The free electrons' damping isn't calculated, but taken as 0.1 eV. The transitions between bands are smeared by 0.1 eV, and their lifetimes, which would smooth peaks and dips, are left out.", "A reflectance is a flat surface's at normal incidence, and the colour is that of its mirror reflection in daylight. They and ε are means over polarisations. The film is free-standing and has that mean ε, and the sunlight is AM1.5G. The sphere is far smaller than the wavelength, and a value for a range is a mean over photon energy.", "These are the figures of the magnetic order that is given, and can change much with that order. The plasma energy and colour can be far off if the moments are false.", "The lowest plasmon is taken as the first energy at which ε₁ rises through zero with an ε₂ under 2, or under 5 if that zero is sharp. The strongest peak of energy loss can lie far higher. Over 8 eV ε₁ often grazes zero, so the plasmon can be many eV wide, and another zero could have counted. Its energy hasn't been tested against measurement.", "The remaining notes are on the crystal's structure and ground state.", "r²SCAN puts the magnetic metals Cr, Fe and Co too low in energy beside many of their compounds, so one that has been made can seem unstable, most of all where that element is among its competing phases.", "r²SCAN can give a metal moments that are too large, or that the real one lacks, and can choose the wrong order."], "values": {"unscreened_plasma_energy_of_free_electrons_eV": 4.93, "least_unscreened_plasma_energy_over_polarisations_eV": 4.6, "polarisation_of_plasmon_and_onset": "none, as they are those of the mean ε", "lowest_plasmon_eV": 11.75, "interband_onset_eV": null, "reflectance_percent": {"450 nm": 48, "550 nm": 48, "633 nm": 49, "650 nm": 49}, "permittivity_at_633_nm": {"ε1": 1.3, "ε2": 17}, "interband_ε2": {"0.5 eV": 18, "0.75 eV": 9.4, "1 eV": 14, "1.25 eV": 16, "1.5 eV": 16, "2 eV": 16, "3 eV": 9.6, "5 eV": 9.1}, "colour_CIELAB": {"L*": 75, "a*": 1, "b*": 1, "C*": 2}, "sunlight_absorbed_by_an_opaque_piece_percent": 47, "daylight_through_a_10_nm_film_percent": 30, "width_of_hyperbolic_range_eV": 0.0, "absorption_of_a_small_sphere_in_water_um2_per_um3": {"400 to 700 nm": 20, "700 to 1350 nm": 8.0}, "mean_interband_ε2_from_800_to_2500_nm": 14}, "structure": {"cell": {"a": 3.456, "c": 6.86}, "sites": [["Y", "2g", 0, 0, 0.2416], ["Co", "1c", 0.5, 0.5, 0], ["Pd", "1d", 0.5, 0.5, 0.5]], "relaxed_in": "r²SCAN", "starting_structure": "a calculated one from the Alexandria database"}, "ground_state": {"method": "r²SCAN", "program": "dft", "energy_above_hull_meV_per_atom": 5, "magnetic_order": "ferromagnetic"}, "notes_on_the_results": {"notes": ["The free electrons' plasma energy is 4.93 eV (5.1 across c and 4.6 along c). The mean ε₁ first rises through zero at 1.33 eV, but with an ε₂ of 17 that is too damped to count as a plasmon. The lowest zero that is sharp, or has little loss, is the plasmon at 11.75 eV.", "Up to 8 eV, the mean ε₂ of the transitions between bands has local peaks of 17 at 1.6 eV and 9.1 at 4.9 eV. It is already over 1 at 0.3 eV, the lowest energy that is looked at, so no onset is given. A clear window, in which it stays under 1 just above the plasmon, is looked for only where the plasmon lies under 5 eV.", "At 633 nm, depending on the polarisation, it reflects 48% across c and 51% along c, a contrast of 2 points by the unrounded values.", "The absorption of a small sphere of it in water has no strong, clear peak between 0.5 and 5 eV, but rises to 50 μm² per μm³ by 5 eV. The sphere's plasmon needs ε₁ near −3.5 and a small ε₂.", "From 5.19 eV to 5.63 eV, ε₁ is negative for one polarisation and positive for another, and that is the widest of several such stretches. But to count as hyperbolic it has to be larger in size than ε₂ in both, and no such range is 0.05 eV wide. Within that stretch it comes nearest at 5.52 eV, where ε is −0.94 + 8.5i across c and 0.40 + 8.1i along c."]}, "run_times": {"this_property": ["r²SCAN single point with independent-particle optics (4 atoms, 3,136 k-points, 1,568-point k-mesh for the optics, 77 bands, k·p interpolation between the k-points, spin-polarised): 2.5 min on 4 vCPUs (AMD EPYC)."]}}